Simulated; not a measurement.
{"formula": "MgRh2Sb", "space_group": "Fm-3m", "property": "magnetic ground state among collinear orders", "method": {"name": "r²SCAN", "program": "dft", "known_error": "On metals with no moment on V to Ni or in an f shell in our tests, it told rightly whether a magnet has a net moment or is an antiferromagnet in 4 of 7, gave moments to 7 of 18 that have no magnetic order, and made weak magnets' moments several times too large. Its competing phases and elements may have used any of our builds. Put on one zero, their energies agreed within 0.13 meV per atom in nine of ten, but about one magnetic run in fifty ended in another state."}, "notes": ["The moments are spins alone, and a site's is that within a sphere whose radius is about 0.4 of its atom's shortest bond.", "The values with spin–orbit coupling rest on a further run, with no atom moved and the spins started along c. All the others leave it out.", "The polarisation is averaged over about 0.1 eV.", "The magnetic orders were compared without spin–orbit coupling, which is strong on Rh, and can change which is lowest."], "caution": "Some of these results are doubtful; see the notes after them.", "structure": {"cell": {"a": 6.31}, "sites": [["Mg", "4a", 0, 0, 0], ["Rh", "8c", 0.25, 0.25, 0.25], ["Sb", "4b", 0.5, 0.5, 0.5]], "relaxed_in": "r²SCAN", "starting_structure": "a calculated one from the Materials Project"}, "values": {"magnetic_order": "ferromagnetic", "kind_of_order_is_decided_in_this_method": true, "net_moment_μB_per_formula_unit": 0.83, "magnetisation_T": 0.15, "site_moments_μB": {"Rh": 0.39, "Sb": 0.04}, "spin_polarisation_at_fermi_level_percent": 2, "with_spin_orbit": {"sizes_of_spin_moments_μB": {"Rh": 0.41}, "net_spin_moment_μB_per_formula_unit": 0.87}, "without_it_on_the_same_k_points": {"sizes_of_spin_moments_μB": {"Rh": 0.42}, "net_spin_moment_μB_per_formula_unit": 0.88}, "list_of_orders": [{"order": "parallel spins", "energy_meV_per_magnetic_atom": 0}, {"order": "no moments", "energy_meV_per_magnetic_atom": 13.1}]}, "ground_state": {"method": "r²SCAN", "program": "dft", "energy_above_hull_meV_per_atom": 67}, "notes_on_the_results": {"notes": ["By their coarse meshes of k-points, the list's energies can be several meV off.", "Another structure of this formula, one from Alexandria in space group I4/mmm, lies 22 meV per atom below the crystal.", "DFT often gives a metal weak moments that the real one lacks, so this one's may not be real.", "This is the lowest state found from eight collinear starts. The list's distances and energies, per Rh, are from rougher runs with fewer k-points, on the structure relaxed from parallel spins. With the two compared states relaxed and with the full k-points, the best other state lies 11.7 meV per Rh higher."]}}